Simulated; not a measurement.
{"property": "core-level binding energies and their shifts (XPS)", "surface": "bare β-Si₃N₄(10-10)", "species": "AlCl3 (aluminium trichloride), after a reaction on the surface. It is split into AlCl (bonded to the surface's N) and 2 × Cl (bonded to the surface's Si). Within the adsorbate 2 Al–Cl bonds opened. Within the slab 3 Si–N bonds opened and 2 Si–N bonds formed.", "structure_from": "r²SCAN+rVV10 in our DFT code relaxed it, after a search with a learned potential. That search was for the whole adsorbate and met this product on the way, so other products may lie lower, and the barrier to it wasn't calculated. In that functional it lies at -6.68 eV from the clean slab and the free adsorbate.", "series": ["Core levels of the products of the adsorption of the methylaluminium chlorides on bare β-Si₃N₄(10-10), changing the number of Cl", "Core levels of the products of the adsorption of compounds of Al on bare β-Si₃N₄(10-10), changing the ligands"], "slab": "The slab was cut from the bulk crystal, with six planes of Si. Its lowest layers are held at the bulk's places, and their cut bonds are capped with H. Its top was annealed with the learned potential PET-MAD-S 1.6, and r²SCAN+rVV10 then chose among several forms. Here its cell has 36 Si, 48 N, 12 H, Al and 3 Cl in all, on 1.32 nm², which makes 0.76 of the added species per nm². This is the cleaved face, on which half of the threefold Si atoms have sunk towards a fourth N. It has states in the gap.", "definition": "A binding energy is the energy that takes one electron out of that atom's core shell, with the other electrons relaxed and the nuclei held, as in the main line of an X-ray photoelectron spectrum (XPS). It counts from the clean face's vacuum level, with the substrate's own lines held where they are on the clean face, as spectra are aligned in practice. A measured spectrum counts from the sample's Fermi level, and so lies several eV lower, so it's the distances between the lines here, the substrate's included, that compare with one. A shift is this line less the other, so that a positive one is a higher binding energy. Its initial-state part is the change in the depth of the shell's Kohn–Sham level without a hole, and its final-state part is the rest, which is negative where the hole is better screened. Satellites, multiplets and vibrations are left out.", "method": "Plane-wave PAW DFT in VASP 6.6.1, in r²SCAN, HSE06 and PBEsol, all on that one structure, with a cutoff of 450 eV, real-space projectors, Gaussian smearing of 0.05 eV, the Γ point, and the Coulomb kernel cut off across the vacuum. The PAW files are Si_GW, N_GW, H, Al_GW and Cl_GW. Each energy is the difference of two self-consistent total energies, with and without the hole (ΔSCF). The hole is spherical and has no spin, and the rest of the core is frozen. The runs have no spin. The electron leaves the slab. Our own classical correction turns the thin slab, with a hole in every cell, into a thick solid with one hole. It treats the hole as a charge in a layered dielectric (after Komsa and Pasquarello, Phys. Rev. Lett. 110, 095505, 2013), whose permittivity is the slab's own answer to a field in r²SCAN. With a hole the bands' fillings are held, with few or no empty bands, so VASP's warnings of too few bands and of their order are expected. The energy is minimised until a step gains under 3 meV, or for at most 16 steps (twice, if those still gain over 30), in PBEsol from the ground state's orbitals, and then in each other functional from the last one's. That aims at the state which grows out of the ground state, though where the hole pulls an empty level down, electrons can drift into it. Charges are Bader's, from critic2, and count the hole's own. They're only a rough guide to a shift, since a hole makes its atom's basin swell, and the border between two atoms of one element moves easily. So a species' gain of Bader electrons overstates what the hole draws from the slab, most of all where its atom is bonded to the surface. A bond here is a distance within about 0.4 Å of the sum of two covalent radii.", "scale": "The calculation gives only differences, so each functional is made to match one measured line of each element, which no shift depends on: Al 2p3/2 at 72.7 eV from the Fermi level in aluminium (as given by Preobrajenski et al., 2021), with HSE06 made to match r²SCAN on AlCl3 gas instead; Cl 2p3/2 at 207.39 eV in HCl gas (as given by Beach, 1985); N 1s at 405.52 eV in NH3 gas (as given by Jana and Herbert, 2023); Si 2p3/2 at 107.1 eV in SiH4 gas (our estimate from the 107.3 eV that Ozaki et al., 2016 give for Si 2p, which we take for the doublet's centre). ", "known_errors": "Our lab check was on OH, water and small molecules on oxides, half of them on TiO₂. r²SCAN missed 14 measured shifts between two lines of one element in one sample by 0.30 eV on average, or 11% of their mean size (HSE06 by 0.31 eV and PBEsol by 0.29 eV), and by 1.1 at most, and had the right sign in 14 of the 14 of 0.2 eV or more. It missed 4 distances between lines of unlike elements by 0.34 eV on average, or 0.16% (HSE06 by 0.26 eV and PBEsol by 0.53 eV), and by 0.5 at most. That met our own marks. It had no case like this one, with such a species on this sort of substrate, so these values' errors may be larger. The scale of Al is set in a metallic crystal, and carries over to other materials less well. On such scales r²SCAN's binding energies of gases were off from measurements by -0.1 to +0.1 eV for Sn, -1.2 to -0.3 eV for Ti, -1.1 to -0.3 eV for Cr, +0.3 to +0.4 eV for Fe and +0.2 to +0.9 eV for Co (at most 0.3%), and no other element was tested. A distance between such a line and another element's has that error too, and shifts between like compounds should be surer. On the molecules by which we chose the PAW files, r²SCAN's shifts differed on average from those of all-electron PySCF, whose whole core relaxes, by 0.15 eV for Al (6%; 6 molecules; 0.09 eV in the final-state part alone), 0.09 eV for Cl (3%; 7 molecules; 0.03 eV in the final-state part alone), 0.04 eV for N (1%; 8 molecules; 0.02 eV in the final-state part alone) and 0.18 eV for Si (7%; 6 molecules; 0.11 eV in the final-state part alone). In tests on a few insulators and semiconductors, a line moved by 0.03 eV on average and 0.16 at most with the holes twice as far apart, at the same coverage (21 holes, in PBEsol); by 0.03 eV on average and 0.10 at most with a thicker slab (9 holes, in PBEsol); by 0.01 eV on average and 0.08 at most with a finer k-mesh (15 holes, in PBEsol); by 0.03 eV on average and 0.13 at most with a cutoff of 600 eV and exact projectors (9 holes, in r²SCAN). Between our thin slabs of one compound, the distance of the substrate's own lines from each other varies by up to about 0.4 eV (0.7 in SrTiO₃). No shift of a surface species from a free molecule was checked against measurements, and such a one also has the error of the face's vacuum level. The lines are for this coverage, and include the field of the species in the other cells. In three PBEsol tests outside metals, a quarter of the coverage moved a line by 0.14 to 0.37 eV, or 14 to 27% of the species' change to the vacuum level. A line also depends on its structure: bonds 0.02 Å shorter moved one molecule's Hf 4f by 0.22 eV.", "not_calculated": "The lines of 3 further sorts of atom in or beside the species.", "substrate": {"about": "Its own lines are of a hole on one atom near the clean slab's middle, which is only 2 Å under its outermost atoms, moved by their initial-state shifts to the mean of that element's atoms there.", "binding_energy_eV": {"Si 2p3/2": {"r²SCAN": 107.39, "HSE06": 107.44, "PBEsol": 107.27}, "N 1s": {"r²SCAN": 403.51, "HSE06": 403.59, "PBEsol": 403.66}}, "standard_deviation_of_those_atoms'_levels_in_r²SCAN_eV": {"Si": 0.34, "N": 0.62}, "electronic_permittivity_in_the_slab's_middle_in_r²SCAN": 3.9, "change_of_the_vacuum_level_from_the_clean_face's_in_r²SCAN_eV": 0.21}, "lines": [{"line": "Al 2p3/2", "atom": "Al1", "which_is": "Al in AlCl, bonded to Cl, and to 3 N of the surface", "atoms_like_it_with_itself": 1, "bond_lengths_ang": {"Cl": [2.07], "surface N": [1.82, 1.82, 2.2]}, "height_over_the_clean_face's_outermost_heavy_atom_ang": 1.1, "binding_energy_eV": {"r²SCAN": 80.25, "HSE06": 80.23, "PBEsol": 80.06}, "shifts": [{"from": "free AlCl3's Al bonded to 3 Cl", "eV": {"r²SCAN": -2.39, "HSE06": -2.41, "PBEsol": -2.34}, "initial-state_part_in_r²SCAN_eV": -0.95, "final-state_part_in_r²SCAN_eV": -1.44}], "in_r²SCAN": {"bader_charge_without_and_with_the_hole_e": [2.39, 2.63], "species'_gain_of_bader_electrons_with_the_hole": 0.48, "correction_for_the_hole's_images_already_included_eV": 2.12}}, {"line": "Cl 2p3/2", "atom": "Cl2", "which_is": "Cl, bonded to Si of the surface", "atoms_like_it_with_itself": 2, "bond_lengths_ang": {"surface Si": [2.03]}, "height_over_the_clean_face's_outermost_heavy_atom_ang": 2.5, "binding_energy_eV": {"r²SCAN": 205.47, "HSE06": 205.47, "PBEsol": 205.46}, "shifts": [{"from": "free AlCl3's Cl bonded to Al", "eV": {"r²SCAN": -0.96, "HSE06": -0.96, "PBEsol": -0.98}, "initial-state_part_in_r²SCAN_eV": 0.28, "final-state_part_in_r²SCAN_eV": -1.24}], "in_r²SCAN": {"bader_charge_without_and_with_the_hole_e": [-0.75, 0.03], "species'_gain_of_bader_electrons_with_the_hole": 0.2, "correction_for_the_hole's_images_already_included_eV": 2.25}}, {"line": "Cl 2p3/2", "atom": "Cl3", "which_is": "Cl in AlCl, bonded to Al", "atoms_like_it_with_itself": 1, "bond_lengths_ang": {"Al": [2.07]}, "height_over_the_clean_face's_outermost_heavy_atom_ang": 3.1, "binding_energy_eV": {"r²SCAN": 205.1, "HSE06": 205.1, "PBEsol": 205.11}, "shifts": [{"from": "free AlCl3's Cl bonded to Al", "eV": {"r²SCAN": -1.33, "HSE06": -1.33, "PBEsol": -1.33}, "initial-state_part_in_r²SCAN_eV": -0.25, "final-state_part_in_r²SCAN_eV": -1.08}], "in_r²SCAN": {"bader_charge_without_and_with_the_hole_e": [-0.79, 0.04], "species'_gain_of_bader_electrons_with_the_hole": 0.18, "correction_for_the_hole's_images_already_included_eV": 2.37}}, {"line": "N 1s", "atom": "N4", "which_is": "surface N bonded to 3 Si, and to Al of the species", "atoms_like_it_with_itself": 1, "bond_lengths_ang": {"Si": [1.78, 1.8, 1.81], "species Al": [2.2]}, "height_over_the_clean_face's_outermost_heavy_atom_ang": 0.0, "binding_energy_eV": {"r²SCAN": 404.32, "HSE06": 404.42, "PBEsol": 404.43}, "shifts": [{"from": "the substrate's own line", "eV": {"r²SCAN": 0.81, "HSE06": 0.83, "PBEsol": 0.77}, "initial-state_part_in_r²SCAN_eV": 0.86, "final-state_part_in_r²SCAN_eV": -0.05}], "in_r²SCAN": {"bader_charge_without_and_with_the_hole_e": [-2.33, -1.75], "correction_for_the_hole's_images_already_included_eV": 2.0}}, {"line": "Si 2p3/2", "atom": "Si5", "which_is": "surface Si bonded to 3 N, and to Cl of the species", "atoms_like_it_with_itself": 2, "bond_lengths_ang": {"N": [1.71, 1.71, 1.78], "species Cl": [2.03]}, "height_over_the_clean_face's_outermost_heavy_atom_ang": 0.5, "binding_energy_eV": {"r²SCAN": 108.21, "HSE06": 108.28, "PBEsol": 108.05}, "shifts": [{"from": "the substrate's own line", "eV": {"r²SCAN": 0.82, "HSE06": 0.84, "PBEsol": 0.78}, "initial-state_part_in_r²SCAN_eV": 0.71, "final-state_part_in_r²SCAN_eV": 0.11}], "in_r²SCAN": {"bader_charge_without_and_with_the_hole_e": [3.05, 2.91], "correction_for_the_hole's_images_already_included_eV": 2.06}}, {"line": "N 1s", "atom": "N6", "which_is": "surface N bonded to 2 Si, and to Al of the species", "atoms_like_it_with_itself": 2, "bond_lengths_ang": {"Si": [1.69, 1.69], "species Al": [1.82]}, "height_over_the_clean_face's_outermost_heavy_atom_ang": 0.0, "binding_energy_eV": {"r²SCAN": 402.63, "HSE06": 402.71, "PBEsol": 402.8}, "shifts": [{"from": "the substrate's own line", "eV": {"r²SCAN": -0.89, "HSE06": -0.88, "PBEsol": -0.86}, "initial-state_part_in_r²SCAN_eV": -0.99, "final-state_part_in_r²SCAN_eV": 0.1}], "in_r²SCAN": {"bader_charge_without_and_with_the_hole_e": [-2.29, -1.7], "correction_for_the_hole's_images_already_included_eV": 1.99}}, {"line": "N 1s", "atom": "N7", "which_is": "surface N bonded to 4 Si", "atoms_like_it_with_itself": 2, "bond_lengths_ang": {"Si": [1.83, 1.84, 1.86, 2.14]}, "height_over_the_clean_face's_outermost_heavy_atom_ang": -1.9, "binding_energy_eV": {"r²SCAN": 403.9, "HSE06": 403.99, "PBEsol": 404.01}, "shifts": [{"from": "the substrate's own line", "eV": {"r²SCAN": 0.39, "HSE06": 0.4, "PBEsol": 0.35}, "initial-state_part_in_r²SCAN_eV": 0.81, "final-state_part_in_r²SCAN_eV": -0.42}], "in_r²SCAN": {"bader_charge_without_and_with_the_hole_e": [-2.29, -1.75], "correction_for_the_hole's_images_already_included_eV": 1.89}}], "agreement_of_the_functionals": {"shifts_whose_sign_they_agree_on": 7, "shifts_whose_sign_they_disagree_on": 0, "their_mean_span": "0.04 eV, or 4% of the shifts' mean size"}, "clean_face's_top_atoms'_binding_energies_in_r²SCAN_eV": ["N bonded to 2 Si, 0.0 Å deep: 400.91", "Si bonded to 3 N, 0.1 Å deep: 108.28", "N bonded to 3 Si, 0.4 Å deep: 403.96", "Si bonded to 4 N, 0.7 Å deep: 106.92", "Si bonded to 4 N, 0.6 Å deep: 108.38", "N bonded to 4 Si, 1.9 Å deep: 404.13"], "structure": {"about": "In Å, with z along the outward normal. The atoms with lines are numbered, and the rest of the species and the slab's nearest atoms follow.", "cell_ang": [[11.558, 0.0, 0.0], [-1.572, 11.451, 0.0], [0.0, 0.0, 20.0]], "atoms": ["Al1 0.00 0.00 0.00", "Cl2 2.33 2.67 1.45", "Cl3 -0.05 -0.06 2.06", "N4 1.24 1.43 -1.13", "Si5 2.35 2.69 -0.58", "N6 -1.30 0.65 -1.10", "N7 5.78 2.18 -3.00", "Cl -2.74 -3.15 1.37", "Si -2.20 -0.34 -2.14", "Si -0.37 1.87 -1.82", "N 1.83 4.19 -1.20", "N 3.91 2.38 -1.19", "Si 1.89 -0.10 -1.82", "N 0.82 -1.20 -1.10", "Si 5.83 2.28 -4.83", "Si 7.25 1.61 -2.06", "Si 4.93 3.55 -2.07", "Si -2.67 -3.06 -0.67", "Si 4.67 0.97 -1.63", "N 6.22 0.46 -1.14", "N -0.44 1.71 -3.53", "N 6.38 0.70 -5.28", "N -3.15 -1.45 -1.12", "N 4.19 2.61 -5.28", "N 8.13 2.53 -1.08", "N -1.19 -1.38 -3.10", "N -3.39 0.49 -3.09", "N 3.80 4.34 -3.13", "N 1.73 -0.18 -3.53", "N 5.86 4.42 -1.10", "N -0.82 3.52 -1.54", "N 3.59 -0.32 -1.54"]}, "run_times": ["the ground state of a slab in VASP, in PBEsol and then r²SCAN and then HSE06, with its answer to a field (100 atoms): 555 s on 16 vCPUs (AMD EPYC).", "a core hole of a slab in VASP, in PBEsol and then r²SCAN and then HSE06, 7 runs (100 atoms): 269 to 421 s each on 16 vCPUs (AMD EPYC, Intel Xeon)."]}